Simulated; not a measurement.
{"title": "The residual resistivity of Al2La (C15) with vacancies on sites of La, 5.9 for each 100 of all its sites, which is 18% of its La sites", "composition, at.%": {"La": 29.2, "Al": 70.8}, "the perfect crystal": "Al2La (C15), Fd-3m (227)", "series": ["The residual resistivity of Al2La (C15) with vacancies on sites of La", "The residual resistivity of Al2La (C15) with defects, about 6 for each 100 of all the crystal's sites", "The residual resistivity of aluminides with vacancies on sites of the other element, about 6 for each 100 of all the crystal's sites"], "method": "The Kubo–Greenwood formula, summed by our own script on the levels and velocities of plane-wave PAW DFT in VASP 6.6.1, in r²SCAN, PBEsol and LDA, all on structures that PBEsol relaxed at 400 eV on 2×2×2 k-points. Each method has one self-consistent run on each cell, on 8 other inequivalent k-points, at 400 eV, with a Gaussian smearing of 0.1 eV and the PBE PAW datasets Al and La. The runs have no spin, and no moments were tried. A periodic cell conducts perfectly by itself, so each one's conductivity, as a mean over directions, was summed with an added scattering rate η of 0.1 to 0.5 eV (a Lorentzian's half width), and fitted to 1/(ρ + aη) + cη. The result is the cells' mean ρ, and the extrapolation is our own. The atoms are at rest, so it leaves out phonons, as well as grain boundaries, surfaces, spin–orbit coupling and localisation beyond the cell.", "structures found by": "Three supercells of different shapes each had 68 La and 136 Al sites. In each, 12 random La atoms were taken out. Each cell was shaken and relaxed on the learned potential PET-MAD, and PBEsol then relaxed its atoms and its cell. The disorder is frozen in, and wasn't annealed. We didn't calculate whether the crystal would hold so much, or would hold it in this form, so a real film may instead have other defects, clusters or a second phase.", "our tests": "We compared about 680 of our results with about 3 defects for each 100 sites, in PBEsol, with the dilute limit by another method and program, which they needn't match exactly. In hosts with ample carriers, about 530 defects with no spin gave a median of 0.99 times that limit, with four fifths between 0.78 and 1.22 times, and all between 0.3 and 2.5. Another 70 weak scatterers, whose limit is under 5 µΩ·cm, gave 0.8 to 2.3 times, and 34 that were run with spin 0.2 to 1.9. In semimetals and other hosts with few carriers, 46 gave 0.1 to 3.3 times. That leaves out the cases that we call unresolved and ten whose guests lay in another place, and no larger amount was compared. The functionals share these errors, so their spread is no bound on them.", "lab check": "This method narrowly passed its lab check on crystals. r²SCAN (or PBEsol, for three with moments) was off by a factor of 1.32 on average, where our limit for passing is 1.35, against the measured residual resistivities of 21 crystals with 2 to 26% of vacancies or solutes. It gave 0.6 to 1.3 times the measured value, but 3.5 times for one nitride whose perfect crystal is unstable. It put in the right order all ten pairs that differ only in amount, and whose measured values differ by over 20%. None had interstitials or exchanged atoms, and none was of NiAl, TiN, Ru, Mo, Rh or Ir.", "doubts": ["Some of these results are doubtful; see the notes after them."], "results": {"r²SCAN": {"the residual resistivity, in µΩ·cm": 101, "the same from each cell alone, µΩ·cm": [101, 106, 94.8], "the same from η of 0.2 to 0.6 eV, µΩ·cm": 106, "the same for the perfect crystal, which should give zero, µΩ·cm": 8.1, "states at the Fermi level, per eV and atom": 0.48, "the perfect crystal's states there": 0.59}, "PBEsol": {"the residual resistivity, in µΩ·cm": 98.3, "the same from each cell alone, µΩ·cm": [96.9, 104, 93.7], "the same from η of 0.2 to 0.6 eV, µΩ·cm": 104, "the same for the perfect crystal, which should give zero, µΩ·cm": 9.8, "states at the Fermi level, per eV and atom": 0.53, "the perfect crystal's states there": 0.66}, "LDA": {"the residual resistivity, in µΩ·cm": 97.0, "the same from each cell alone, µΩ·cm": [95.6, 103, 92.1], "the same from η of 0.2 to 0.6 eV, µΩ·cm": 103, "the same for the perfect crystal, which should give zero, µΩ·cm": 10.1, "states at the Fermi level, per eV and atom": 0.53, "the perfect crystal's states there": 0.67}}, "the methods' range, as % of their mean": 4, "the resistivity over the number of defects for each 100 of all the sites, µΩ·cm": {"r²SCAN": 17, "PBEsol": 17, "LDA": 16}, "each element's rough share of the states at the Fermi level within the atoms' spheres, in r²SCAN, %": {"La": 69, "Al": 31}, "the relaxed cells, in PBEsol": {"density, g/cm³": 4.37, "the perfect crystal's density, g/cm³": 4.89, "swelling over the perfect crystal with as many sites, % by volume (unsure by 0.5 points or more)": -2.3, "the largest principal strain of any cell against the perfect crystal, at equal volumes, % (unsure by up to 2 points)": 0.5, "rms move of the atoms from their sites, Å": 0.1, "shortest and typical distance from an atom of the first element to the nearest of the second, Å": {"La–La": [3.38, 3.5], "La–Al": [3.15, 3.23], "Al–Al": [2.73, 2.79]}}, "the first cell": {"vectors, Å": [[3.995, -12.004, 8.005], [-12.015, -8.009, -3.998], [7.987, -7.981, -15.977]], "atoms, Å": [["Al", 0.98, -15.01, -14.9], ["Al", 0.91, -12.93, -13.06], ["Al", 3.0, -15.0, -12.96], ["Al", 2.96, -13.01, -14.94], ["Al", 4.93, -11.05, -14.95], ["Al", 4.92, -9.05, -12.94], ["Al", 6.9, -11.04, -12.97], ["Al", 6.93, -9.04, -14.99], ["Al", 0.98, -19.0, -10.93], ["Al", 0.97, -16.98, -8.99], ["Al", 2.97, -19.01, -8.97], ["Al", 2.98, -16.91, -10.91], ["Al", 4.98, -14.99, -10.96], ["Al", 5.02, -12.94, -9.02], ["Al", 6.99, -15.03, -9.0], ["Al", 6.96, -12.97, -10.98], ["Al", -2.99, -19.03, -14.93], ["Al", -2.96, -16.96, -12.97], ["Al", -0.96, -18.99, -12.95], ["Al", -0.96, -17.0, -14.89], ["Al", 0.93, -22.96, -6.93], ["Al", 0.98, -20.98, -4.99], ["Al", -1.08, -11.0, -13.0], ["Al", 2.97, -20.99, -6.98], ["Al", 5.0, -19.0, -6.98], ["Al", 5.02, -17.03, -4.96], ["Al", 7.05, -18.98, -4.92], ["Al", 7.03, -17.07, -6.95], ["Al", 9.0, -15.04, -6.95], ["Al", -3.05, -21.0, -8.99], ["Al", -1.01, -23.0, -8.95], ["Al", -0.99, -21.03, -10.95], ["Al", -2.96, -14.96, -11.02], ["Al", -2.94, -12.95, -8.96], ["Al", -0.99, -14.95, -8.99], ["Al", -1.05, -12.95, -11.01], ["Al", 0.95, -10.98, -10.97], ["Al", 1.01, -9.0, -8.99], ["Al", 3.04, -10.93, -8.96], ["Al", 3.03, -8.98, -10.89], ["Al", 4.97, -6.96, -10.87], ["Al", -7.06, -12.93, -12.95], ["Al", -5.0, -14.96, -12.97], ["Al", -5.05, -12.89, -14.88], ["Al", -3.02, -18.93, -7.04], ["Al", -3.01, -16.96, -5.05], ["Al", -0.95, -18.91, -5.04], ["Al", -0.98, -16.96, -7.04], ["Al", 1.05, -14.96, -7.07], ["Al", 0.96, -12.98, -5.0], ["Al", 2.96, -14.94, -5.0], ["Al", 3.01, -13.01, -7.07], ["Al", 5.06, -10.98, -7.05], ["Al", 5.08, -8.99, -4.93], ["Al", -5.04, -18.99, -9.0], ["Al", -4.98, -16.98, -11.0], ["Al", 0.99, -18.95, -3.05], ["Al", 0.96, -16.99, -1.04], ["Al", -0.99, -6.97, -9.04], ["Al", 2.98, -16.98, -3.02], ["Al", 4.95, -14.96, -3.03], ["Al", 4.96, -12.97, -1.06], ["Al", 6.94, -14.92, -1.0], ["Al", 6.91, -12.98, -3.09], ["Al", -2.96, -11.01, -6.99], ["Al", -2.98, -8.99, -5.02], ["Al", -1.05, -11.07, -5.02], ["Al", -0.99, -9.0, -7.04], ["Al", 1.0, -6.97, -7.01], ["Al", 0.99, -5.03, -4.98], ["Al", 2.98, -6.98, -4.96], ["Al", 2.96, -4.96, -7.0], ["Al", -7.09, -10.89, -10.99], ["Al", -2.99, -21.04, -0.92], ["Al", -4.99, -10.97, -8.92], ["Al", -0.99, -21.0, -2.96], ["Al", -3.03, -15.03, -3.01], ["Al", -3.02, -13.04, -0.97], ["Al", -1.06, -15.04, -1.01], ["Al", -1.06, -13.03, -2.99], ["Al", 0.94, -11.03, -2.97], ["Al", 0.96, -9.02, -1.04], ["Al", 3.0, -11.0, -1.02], ["Al", 3.04, -8.99, -2.96], ["Al", -7.0, -15.02, -6.98], ["Al", -7.04, -13.0, -5.04], ["Al", -4.98, -15.0, -5.02], ["Al", -5.0, -12.98, -6.98], ["Al", -3.0, -19.04, 1.02], ["Al", -3.01, -17.0, 3.02], ["Al", -5.03, -7.01, -4.97], ["Al", -1.04, -17.01, 1.0], ["Al", 0.96, -15.01, 1.01], ["Al", 0.98, -13.01, 3.02], ["Al", 2.96, -15.04, 3.03], ["Al", 2.97, -12.98, 0.99], ["Al", 5.0, -11.04, 0.99], ["Al", -7.01, -17.02, -1.02], ["Al", -5.01, -19.06, -1.01], ["Al", -5.02, -16.99, -3.0], ["Al", -7.1, -10.95, -2.94], ["Al", -7.06, -8.98, -0.94], ["Al", -5.06, -10.98, -0.96], ["Al", -5.07, -8.95, -2.94], ["Al", -3.03, -7.04, -3.0], ["Al", -3.04, -5.05, -1.0], ["Al", -1.02, -7.06, -1.05], ["Al", -1.01, -5.07, -3.01], ["Al", 1.01, -3.05, -2.99], ["Al", -11.02, -9.05, -4.99], ["Al", -9.01, -11.01, -4.99], ["Al", -8.96, -9.06, -6.98], ["Al", -7.02, -15.02, 0.97], ["Al", 0.98, -21.04, -12.96], ["Al", -5.04, -15.04, 3.0], ["Al", -5.04, -13.04, 0.96], ["Al", -3.0, -11.01, 0.97], ["Al", 5.02, -16.98, -12.95], ["Al", -1.01, -10.99, 3.03], ["Al", -1.01, -9.02, 0.96], ["Al", 1.0, -7.01, 1.0], ["Al", 8.98, -12.97, -12.97], ["Al", -9.0, -15.01, -1.01], ["Al", -9.02, -12.97, -2.99], ["Al", 5.0, -22.99, -10.95], ["Al", 4.99, -21.02, -8.89], ["Al", 2.97, -11.0, -16.95], ["Al", -1.0, -13.01, 5.06], ["Al", 0.98, -11.04, 5.04], ["Al", 8.96, -17.06, -8.94], ["Al", 10.95, -19.03, -8.96], ["Al", 2.99, -9.07, 4.99], ["Al", -3.03, -14.99, -19.01], ["Al", 0.99, -24.93, -8.99], ["Al", -1.05, -14.99, -16.97], ["Al", 2.94, -24.98, -11.0], ["La", 3.8, -12.01, -11.96], ["La", 6.1, -9.86, -10.06], ["La", -2.05, -13.97, -14.12], ["La", 5.86, -14.13, -6.14], ["La", -3.98, -20.03, -11.99], ["La", -2.01, -17.97, -9.99], ["La", 0.09, -15.9, -11.9], ["La", 4.1, -20.08, -4.11], ["La", 5.98, -17.99, -1.95], ["La", 8.0, -15.96, -3.97], ["La", -2.18, -21.8, -5.84], ["La", -0.02, -20.0, -7.99], ["La", 2.12, -17.85, -6.1], ["La", 0.09, -12.03, -7.95], ["La", 4.05, -7.95, -7.78], ["La", -4.15, -12.05, -11.87], ["La", -2.0, -9.98, -9.99], ["La", -0.1, -15.9, -4.11], ["La", 1.95, -13.99, -2.0], ["La", 3.86, -11.87, -4.15], ["La", -5.92, -18.08, -5.93], ["La", -3.98, -15.82, -8.02], ["La", 4.05, -15.88, 0.09], ["La", -2.12, -18.13, -2.12], ["La", 0.09, -8.14, -4.11], ["La", 1.99, -6.02, -2.01], ["La", -8.0, -12.01, -8.15], ["La", -5.89, -10.11, -5.85], ["La", -3.99, -7.96, -8.0], ["La", -2.0, -6.01, -6.03], ["La", -0.04, -12.02, 0.01], ["La", 2.0, -10.0, 1.99], ["La", -8.0, -16.01, -3.98], ["La", -5.93, -13.88, -2.14], ["La", -2.15, -10.12, -2.12], ["La", -0.03, -16.04, 4.02], ["La", 1.99, -14.06, 6.01], ["La", 4.11, -12.15, 3.89], ["La", -6.04, -18.05, 1.96], ["La", -4.02, -16.03, 0.01], ["La", -2.12, -13.9, 2.13], ["La", -4.02, -8.04, 0.02], ["La", 5.97, -14.0, -13.99], ["La", -0.02, -4.03, 0.01], ["La", -2.21, -17.86, -17.82], ["La", -8.03, -7.99, -3.97], ["La", -6.15, -5.9, -1.85], ["La", 5.82, -17.99, -9.95], ["La", 7.99, -16.01, -11.97], ["La", -2.02, -22.03, -13.96], ["La", -8.01, -12.01, 0.02], ["La", 2.12, -18.11, -13.8], ["La", 7.9, -20.09, -7.85], ["La", 10.12, -18.15, -5.77], ["La", -0.03, -24.03, -11.96], ["La", 2.14, -21.98, -9.98]]}, "notes_on_the_results": {"doubts": ["The perfect crystal should give zero, but gives 9.8 µΩ·cm in PBEsol and 10 µΩ·cm in LDA, as the fit can take low transitions between a crystal's own bands for scattering. This value may be too high by about as much."]}, "run_times": ["relaxations with the learned potential PET-MAD, and not DFT, 4 runs (192 to 204 atoms): 24 to 27 s each on 4 vCPUs (AMD EPYC, Intel Xeon).", "PBEsol relaxation, in VASP, 8 runs (192 to 204 atoms): 948 to 6,803 s each on 32 vCPUs (AMD EPYC, Intel Xeon).", "r²SCAN single point with optical matrix elements, in VASP, 6 runs (192 to 204 atoms): 6,250 to 34,427 s each on 32 vCPUs (AMD EPYC, Intel Xeon).", "PBEsol single point with optical matrix elements, in VASP, 6 runs (192 to 204 atoms): 3,554 to 5,635 s each on 32 vCPUs (AMD EPYC).", "LDA single point with optical matrix elements, in VASP, 6 runs (192 to 204 atoms): 1,755 to 3,683 s each on 32 vCPUs (AMD EPYC, Intel Xeon).", "single point with optical matrix elements, in VASP, with no result as it passed its time limit, 2 runs: 36,004 s each on 32 vCPUs (AMD EPYC, Intel Xeon)."]}